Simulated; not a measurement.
{"formula": "Ge3N4", "space_group": "Fd-3m", "property": "shifts of the vibrations at Γ with pressure", "method": {"name": "harmonic modes at Γ, from force constants by perturbation theory in r²SCAN, in cells with 2% less and more volume, with the shape and atoms relaxed", "program": "The DFT code, with our own scripts for the modes and their slopes", "known_error": "In our tests on 14 insulators without moments, half of 62 measured slopes, all under 10 cm⁻¹ per GPa, were met within 0.4, and nine in ten within 1.1."}, "notes": ["A Grüneisen parameter is −d ln ν/d ln V, and a slope is that times the frequency over the bulk modulus, both at zero pressure and 0 K.", "In our tests, two codes' Grüneisen parameters differed by up to 0.15 for lines above 170 cm⁻¹, and mostly by up to 0.4 for those from 90 to 150, and none under 90 was compared. For a line near 90 cm⁻¹ that pressure softens fast, they were −5.9 and −4.4.", "Polar modes are taken at their transverse frequencies.", "The remaining notes are on the crystal's structure and ground state.", "The gap in r²SCAN is typically 20 to 30% too narrow, by our tests."], "caution": "The crystal's structure or ground state is in some doubt; see the notes after the results.", "values": {"highest_mode_slope_cm-1_per_GPa": 5.4, "highest_mode_gruneisen_parameter": 1.58, "least_gruneisen_parameter_of_modes_from_50_cm-1": 0.88, "modes": [{"frequency_cm-1": 155, "symmetry": "T2u", "allowed_in": "neither Raman nor infrared", "gruneisen_parameter": 1.1, "slope_cm-1_per_GPa": 0.7, "kinetic_energy_and_motion": "Ge 97%"}, {"frequency_cm-1": 229, "symmetry": "T1u", "allowed_in": "infrared", "gruneisen_parameter": 0.88, "slope_cm-1_per_GPa": 0.8, "kinetic_energy_and_motion": "Ge 95%"}, {"frequency_cm-1": 245, "symmetry": "Eu", "allowed_in": "neither Raman nor infrared", "gruneisen_parameter": 1.49, "slope_cm-1_per_GPa": 1.5, "kinetic_energy_and_motion": "Ge 100%"}, {"frequency_cm-1": 251, "symmetry": "T2g", "allowed_in": "Raman", "gruneisen_parameter": 0.92, "slope_cm-1_per_GPa": 0.9, "kinetic_energy_and_motion": "Ge 91%"}, {"frequency_cm-1": 411, "symmetry": "T1u", "allowed_in": "infrared", "gruneisen_parameter": 1.07, "slope_cm-1_per_GPa": 1.8, "kinetic_energy_and_motion": "Ge 98%"}, {"frequency_cm-1": 457, "symmetry": "T1g", "allowed_in": "neither Raman nor infrared", "gruneisen_parameter": 1.1, "slope_cm-1_per_GPa": 2.0, "kinetic_energy_and_motion": "N 100%"}, {"frequency_cm-1": 459, "symmetry": "A2u", "allowed_in": "neither Raman nor infrared", "gruneisen_parameter": 1.0, "slope_cm-1_per_GPa": 1.9, "kinetic_energy_and_motion": "Ge 100%"}, {"frequency_cm-1": 472, "symmetry": "Eg", "allowed_in": "Raman", "gruneisen_parameter": 0.98, "slope_cm-1_per_GPa": 1.9, "kinetic_energy_and_motion": "N 100%"}, {"frequency_cm-1": 480, "symmetry": "T1u", "allowed_in": "infrared", "gruneisen_parameter": 1.28, "slope_cm-1_per_GPa": 2.5, "kinetic_energy_and_motion": "N 79%, Ge 21%; stretches Ge–N"}, {"frequency_cm-1": 543, "symmetry": "T2u", "allowed_in": "neither Raman nor infrared", "gruneisen_parameter": 1.23, "slope_cm-1_per_GPa": 2.7, "kinetic_energy_and_motion": "N 97%; stretches Ge–N"}, {"frequency_cm-1": 584, "symmetry": "T2g", "allowed_in": "Raman", "gruneisen_parameter": 1.89, "slope_cm-1_per_GPa": 4.5, "kinetic_energy_and_motion": "N 91%; stretches Ge–N"}, {"frequency_cm-1": 669, "symmetry": "T1u", "allowed_in": "infrared", "gruneisen_parameter": 1.98, "slope_cm-1_per_GPa": 5.3, "kinetic_energy_and_motion": "N 93%; stretches Ge–N"}, {"frequency_cm-1": 680, "symmetry": "Eu", "allowed_in": "neither Raman nor infrared", "gruneisen_parameter": 1.13, "slope_cm-1_per_GPa": 3.1, "kinetic_energy_and_motion": "N 100%"}, {"frequency_cm-1": 725, "symmetry": "T2g", "allowed_in": "Raman", "gruneisen_parameter": 1.4, "slope_cm-1_per_GPa": 4.1, "kinetic_energy_and_motion": "N 100%; stretches Ge–N"}, {"frequency_cm-1": 827, "symmetry": "A2u", "allowed_in": "neither Raman nor infrared", "gruneisen_parameter": 1.63, "slope_cm-1_per_GPa": 5.5, "kinetic_energy_and_motion": "N 100%; stretches Ge–N"}, {"frequency_cm-1": 853, "symmetry": "A1g", "allowed_in": "Raman", "gruneisen_parameter": 1.58, "slope_cm-1_per_GPa": 5.4, "kinetic_energy_and_motion": "N 100%; stretches Ge–N"}], "bulk_modulus_GPa": 247}, "measured": ["Measured: bulk modulus 295 GPa (γ, spinel, equation of state).", "Measured: bulk modulus 296 GPa (γ)."], "structure": {"origin_choice": 2, "cell": {"a": 8.215}, "sites": [["Ge", "8a", 0.125, 0.125, 0.125], ["Ge", "16d", 0.5, 0.5, 0.5], ["N", "32e", 0.2581, 0.2581, 0.2581]], "relaxed_in": "r²SCAN", "starting_structure": "a calculated one from the Materials Project"}, "ground_state": {"method": "r²SCAN", "program": "dft", "energy_above_hull_meV_per_atom": 108, "magnetic_order": "none"}, "notes_on_the_results": {"notes": ["A separate calculation of its harmonic spectrum, by frozen waves, found no imaginary mode at its own wavevectors.", "The remaining notes are on the crystal's structure and ground state.", "The crystal lies 108 meV per atom above another structure of this formula, one from the Materials Project in space group P31c."]}, "run_times": {"this_property": ["r²SCAN relaxation in a fixed cell, 3 runs (14 atoms, 7×7×7 k-mesh): from 9 s (1 step) to 12 s (3 steps) on 4 vCPUs (AMD EPYC), summing to 33 s.", "r²SCAN DFPT Γ-point phonons with their ground state, 3 runs (14 atoms, 5×5×5 k-mesh): 13 to 20 s each on 16 vCPUs (AMD EPYC), summing to 53 s.", "Together these used 16 vCPU-minutes."]}}